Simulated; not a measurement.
{"formula": "Sc2PdZn", "space_group": "Fm-3m", "property": "plasma frequency and Fermi velocity", "method": {"name": "r²SCAN", "program": "The DFT code and BoltzTraP2 26.3.1", "known_error": "In our tests on 28 metals, its plasma frequencies missed the measured ones by 13% in the median and were mostly too high, most of all in the magnets Fe and FeSn, at 1.7 and 2.6 times the measured."}, "notes": ["BoltzTraP2 interpolated the bands from 256 irreducible k-points. The sums over the Fermi surface are at 300 K, without spin–orbit coupling. The plasma frequency is Drude's, unscreened. All electrons are taken to have one mean free path λ, which isn't calculated. Correlations that make electrons heavier are left out."], "structure": {"cell": {"a": 6.625}, "sites": [["Sc", "8c", 0.25, 0.25, 0.25], ["Pd", "4a", 0, 0, 0], ["Zn", "4b", 0.5, 0.5, 0.5]], "relaxed_in": "r²SCAN", "starting_structure": "a calculated one from the Open Quantum Materials Database"}, "values": {"plasma_frequency_eV": 5.17, "rms_fermi_velocity_1e5_m_per_s": 5.76, "resistivity_times_mean_free_path_1e-16_ohm_m2": 10.8}, "ground_state": {"method": "r²SCAN", "program": "dft", "energy_above_hull_meV_per_atom": 17, "magnetic_order": "none"}, "notes_on_the_results": {"notes": ["On their own k-mesh, these sums have 0.56 states per eV and atom at the Fermi level.", "The remaining notes are on the crystal's structure and ground state.", "The crystal lies 17 meV per atom above another structure of this formula, one from OQMD in space group P4/mmm."]}, "run_times": {"this_property": ["r²SCAN single point with band energies, 5 runs (4 atoms, 9×9×9 k-mesh): from 8 s (bands at 45 k-points) to 13 s (bands at 320 k-points) on 4 vCPUs (Intel Xeon), summing to 52 s.", "BoltzTraP2, band interpolation and Boltzmann transport, 3 runs (4 atoms, 4 bands): from 8 s (256 irreducible k-points) to 11 s (104 irreducible k-points) on 4 vCPUs (AMD EPYC), summing to 29 s.", "Together these used 5.4 vCPU-minutes."]}}